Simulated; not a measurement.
{"formula": "WB4", "space_group": "P6_3/mmc", "property": "the bulk modulus, at the volume where the RPA's energy is least", "method": {"name": "the RPA on the bulk modulus, starting from the crystal as relaxed in r²SCAN", "program": "VASP 6.6.1; our DFT code", "by_quantity": ["bulk modulus: RPA"], "in_general": "Exact exchange plus correlation in the random-phase approximation (RPA), on r²SCAN's orbitals (usually PBEsol's with Na), at five volumes, without vibrations. The ground state's method gives the curve's shape. Against measurements listed by Goldzak et al. (2022) and Levämäki et al. (2014), it missed on average by 2% for seven simple insulators, 4% for ten nonmagnetic transition metals and 7% for five soft metals. r²SCAN missed by 3, 8 and 6%. VASP gives the exchange and correlation energies, or our DFT code for a soft metal, and the other repeats them only in a separate check. Our own scripts choose the cells, combine and extrapolate the runs, and fit the curve.", "caveats": ["VASP freezes the 4f shell of W, which can tilt the RPA's energy with the volume. In our tests at two volumes 15% apart, VASP favoured the smaller more than a second program, our DFT code, did, by 25 meV per atom in HfO₂, 11 in KTaO₃ and 15 in WO₃.", "The error allows for that.", "The error is judged from the energies' scatter and their changes with the settings, and from the error of the volume, on which a modulus depends steeply. It leaves out the RPA's own error.", "Two compounds called WB₄ have this group. This is the stoichiometric one, made under high pressure, and a model of the usual one, which is about WB₄.₂, is calculated apart."]}, "notes": ["VASP calculated the energy by the RPA, with exact exchange, on r²SCAN's orbitals, at 6.76, 7.47, 8.26, 9.13 and 10.09 Å³ per atom. The cell's shape changes as it does under a slight pressure in r²SCAN. At each volume, r²SCAN relaxed the atoms.", "VASP freezes the 4f shell of W, which can tilt the RPA's energy with the volume. In our tests at two volumes 15% apart, VASP favoured the smaller more than a second program, our DFT code, did, by 25 meV per atom in HfO₂, 11 in KTaO₃ and 15 in WO₃. The error allows for that.", "The error is judged from the energies' scatter and their changes with the settings, and from the error of the volume, on which a modulus depends steeply. It leaves out the RPA's own error. The calculations went as far as 72 k-points, with reduced cutoffs on the finest mesh."], "structure": {"cell": {"a": 2.951, "c": 10.953}, "sites": [["W", "2c", "1/3", "2/3", 0.25], ["B", "4f", "1/3", "2/3", 0.0458], ["B", "4f", "1/3", "2/3", 0.6112]], "relaxed_in": "r²SCAN", "starting_structure": "a calculated one from the Open Quantum Materials Database"}, "values": {"bulk_modulus_by_the_RPA_in_GPa": 290}, "notes_on_the_results": {"notes": ["Bulk modulus by the RPA: 290 ± 20 GPa, at zero pressure and without vibrations. That is at 8.25 Å³ per atom, where its energy is least.", "From the same cells r²SCAN gives 295 GPa, at its own 8.26 Å³ per atom. The two methods' own moduli differ by no more than the error, so this doesn't settle which is the larger.", "At those volumes the RPA's energy lies 337, 71, 0, 71 and 260 meV per atom above the lowest of them, and r²SCAN's figures are 345, 81, 0, 71 and 266.", "r²SCAN's curve is scaled and tilted to fit the RPA's energies, which scatter about it by 4.6 meV per atom. The symmetry is kept, so nothing here tests whether the crystal is stable."], "on_the_method": {"uncertainty_of_the_calculation": {"bulk modulus": "19 GPa"}}}, "run_times": {"this_calculation": ["Our DFT code, r²SCAN relaxation in a fixed cell, 7 runs (10 atoms, 1,445 k-points): from 6 s (3 steps) to 23 s (4 steps) on 16 vCPUs, summing to 85 s."]}}